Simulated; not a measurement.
{"formula": "Rb2MgPu2S6", "space_group": "C2/m", "property": "relaxed structure and formation energy", "method": {"name": "r²SCAN+rVV10", "program": "dft", "known_error": "On compounds of Pa to Cm in our tests, with or without rVV10, it missed over 50 measured formation enthalpies by 0.07 to 0.08 eV per atom and 147 volumes by 2.2% on average."}, "notes": ["A learned potential took the relaxation's first steps, and DFT finished it. No distortion of lower symmetry was looked for, except any that an order of spins or orbitals brings, so the crystal may be unstable against one.", "The values with spin–orbit coupling rest on a further run, with no atom moved and the spins started along c. All the others leave it out. With Pa to Cm we haven't tested the coupling's effect on the formation energy against measurement, and it can differ much between functionals and between programs.", "The hull is built from a list of measured and predicted phases of these elements, in the same method. Most of those were relaxed by a learned potential and then loosely by DFT, which in a few left the potential's cell as it was.", "In our tests the cohesive energies of Th to Cm missed by up to 1 eV per atom.", "The density takes Pu's mass number as 244.", "A label such as S1 counts that element's sites, in the structure's order.", "Our list of phases has no other structure of this formula, so none was compared.", "A partly filled 5f shell has several states in r²SCAN, and a calculation can end in one that is up to 0.1 eV per atom above the lowest, with another gap and another ranking of the magnetic orders.", "The moments on plutonium are the spins alone, without the orbital moment, which opposes the spin and is usually as large or larger. The real moments on plutonium, and their order, may be quite different, or they may vanish. With five 5f electrons plutonium's real moment is about 1 μB at most, and with six it is zero, so a larger spin here doesn't mean a larger real moment.", "Plutonium has no stable isotope, so this crystal is radioactive.", "With spin–orbit coupling a gap in r²SCAN+rVV10 is usually too narrow, so it needn't be nearer the real one than the gap without.", "r²SCAN+rVV10 can choose the wrong magnetic order, or give one to a crystal that really has none."], "caution": "Some of these results are doubtful; see the notes after them.", "values": {"formation_energy_eV_per_atom": -1.711, "energy_above_hull_meV_per_atom": 43, "cohesive_energy_eV_per_atom": 4.38, "band_gap_eV": 0.61, "gap_is_direct": true, "least_direct_gap_eV": 0.61, "density_g_per_cm3": 4.67, "volume_Å3_per_atom": 28.33, "magnetic_order": "ferromagnetic", "kind_of_order_is_decided_in_this_method": false, "net_moment_μB_per_formula_unit": 8.0, "formation_energy_with_spin_orbit_eV_per_atom": -1.729, "band_gap_with_spin_orbit_eV": 0.48, "dimensions_of_bonding": 3, "is_polar": false, "nearest_neighbours_Å": {"Mg–S": 2.65, "Pu–S": 2.69, "Rb–S": 3.31}, "neighbours": {"Rb": "6 S (2 at 3.31, 2 at 3.32 and 2 at 3.35 Å)", "Mg": "6 S (2 at 2.65 and 4 at 2.69 Å) [MgS₆ octahedron, angles 85 to 95°]", "Pu": "6 S (4 at 2.69 and 2 at 2.70 Å) [PuS₆ octahedron, angles 84 to 96°]", "S1": "1 Mg at 2.65 Å, 2 Pu at 2.70 Å and 2 Rb at 3.32 Å", "S2": "2 Pu at 2.69 Å, 1 Mg at 2.69 Å and 2 Rb at 3.31 and 3.35 Å"}, "shortest_distances_of_other_pairs_Å": {"Rb–Rb": 3.87, "Pu–Pu": 3.89, "Mg–Pu": 3.91}, "lowest_mixture_of_other_formulas": [{"formula": "RbPuS2", "space_group": "R-3m", "share_of_atoms": 0.364, "formation_energy_eV_per_atom": -1.953, "structure_is_by_analogy": true}, {"formula": "RbPu2S6", "space_group": "Immm", "share_of_atoms": 0.273, "formation_energy_eV_per_atom": -1.566, "structure_is_by_analogy": true}, {"formula": "MgS", "space_group": "Fm-3m", "share_of_atoms": 0.182, "formation_energy_eV_per_atom": -1.699, "structure_is_from": "the Materials Project"}, {"formula": "Rb2PuS3", "space_group": "C2/m", "share_of_atoms": 0.182, "formation_energy_eV_per_atom": -1.693, "structure_is_from": "Alexandria"}], "energy_above_that_mixture_meV_per_atom": 43}, "structure": {"cell": {"a": 6.894, "b": 11.7, "c": 8.023, "beta": 105.61}, "sites": [["Rb", "4g", 0, 0.1655, 0], ["Mg", "2c", 0, 0, 0.5], ["Pu", "4h", 0, 0.3338, 0.5], ["S", "4i", 0.2658, 0, 0.3153], ["S", "8j", 0.2272, 0.1671, 0.685]], "relaxed_in": "r²SCAN+rVV10", "before_relaxation": {"source": "a calculated one from the Alexandria database", "space_group": "C2/m", "cell": {"a": 6.84, "b": 11.886, "c": 8.126, "beta": 105.83}, "sites": [["Rb", "4g", 0, 0.1638, 0], ["Mg", "2c", 0, 0, 0.5], ["Pu", "4h", 0, 0.3339, 0.5], ["S", "4i", 0.272, 0, 0.3202], ["S", "8j", 0.226, 0.1685, 0.6817]]}}, "notes_on_the_results": {"notes": ["Through its 6 S, Mg shares edges with 6 Pu. Through its 6 S, Pu shares edges with 3 Mg and 3 Pu. That count leaves out Rb.", "The formation energy is relative to bcc Rb, hcp Mg, distorted δ-Pu (not its usual form, antiferromagnetic in r²SCAN+rVV10, unlike the real metal) and orthorhombic S₈.", "The magnetic order is undecided, since the lowest states are too close to rank with confidence.", "The band gap is direct, at Γ. Both edges of the gap belong to the majority spin. The conduction bands are as low at the zone-boundary point k = (0, 0, 0.5), to within 0.01 eV. r²SCAN puts the filled 5f levels of plutonium too high and the empty ones too low, so the real gap may be much wider than r²SCAN's. Here k is in the reciprocal axes of the conventional cell.", "Spin–orbit coupling changes the gap by at most a third, and on average narrows the direct gaps by under a third of the least one, so the bands are taken not to be inverted by it."]}, "run_times": {"relaxation_and_ground_state": ["The learned potential PET-OMat, first guess at the structure, which DFT may not use (11 atoms): 15 s on 4 vCPUs (AMD EPYC).", "r²SCAN+rVV10 single point, 5 runs (11 atoms, spin-polarised): from 73 s (45 k-points, light settings) to 2.8 min (30 k-points) on 4 vCPUs (Intel Xeon), summing to 8.6 min.", "r²SCAN+rVV10 single point, 18 runs (spin-polarised): from 24 s (11 atoms, 60 k-points, light settings) to 15 min (22 atoms, 72 k-points) on 16 vCPUs, summing to 38 min.", "r²SCAN+rVV10 relaxation (11 atoms, 80 k-points, spin-polarised, 7 steps): 3.2 min on 16 vCPUs (Intel Xeon).", "r²SCAN+rVV10 relaxation (22 atoms, 36 k-points, spin-polarised, 5 steps): 12 min on 32 vCPUs (Intel Xeon).", "r²SCAN+rVV10 relaxation, with its SCF unconverged (22 atoms, 36 k-points, spin-polarised): 4.2 min on 16 vCPUs (Intel Xeon).", "r²SCAN+rVV10 single point with band energies, 3 runs (11 atoms, spin-polarised): from 37 s (45 k-points, bands at 18 k-points) to 1.8 min (144 k-points, bands at 137 k-points) on 16 vCPUs (Intel Xeon), summing to 3.6 min.", "r²SCAN+rVV10+SOC single point with band energies, 2 runs (11 atoms, 45 k-points): 3.6 min (bands at 18 k-points) and 6.4 min (with a search for the band edges over many further k-points) on 16 vCPUs (Intel Xeon).", "Together these used 23 vCPU-hours."]}}